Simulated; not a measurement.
{"formula": "AgZnInF6", "space_group": "P-31c", "property": "large polarons", "method": {"name": "r²SCAN, by Fröhlich's model and Feynman's solution of it, from the band masses, the Born charges and the vibrations at Γ", "program": "dft", "known_error": "In our tests on six simple semiconductors and halides, the electrons' coupling lay within 20% of the value that follows from measurements in five (listed by Devreese, arXiv:cond-mat/0004497) and was half of it in CuCl (whose measured phonon we took from memory), and holes, edges of d or f bands and compounds of Pb, Bi or Po weren't tested."}, "notes": ["Spin–orbit coupling is left out. Where an edge is made of the levels of In, other than s levels, it can change that carrier's mass severalfold, and the other values change with the mass.", "Masses are in electron masses, at the polar phonons' energy from each band edge, and α is the Fröhlich coupling. The model leaves out short-range forces, which can trap a carrier whatever its α.", "The remaining notes are on the crystal's structure and ground state.", "r²SCAN puts Cu's and Ag's filled d levels too high, so such a compound's gap is typically 1 to 2 eV too narrow, and can close."], "structure": {"cell": {"a": 5.514, "c": 9.975}, "sites": [["Ag", "2b", 0, 0, 0], ["Zn", "2c", "1/3", "2/3", 0.25], ["In", "2d", "2/3", "1/3", 0.25], ["F", "12i", 0.0069, 0.3722, 0.1404]], "relaxed_in": "r²SCAN", "starting_structure": "a calculated one from the Alexandria database"}, "values": {"electron_frohlich_coupling": 3.72, "electron_polaron_binding_meV": 143, "electron_polaron_mass_m_e": 1.2, "hole_frohlich_coupling": 12.7, "hole_polaron_binding_meV": null, "hole_polaron_mass_m_e": null, "mean_longitudinal_polar_phonon_meV": 36}, "ground_state": {"method": "r²SCAN", "program": "dft", "energy_above_hull_meV_per_atom": 37, "magnetic_order": "none"}, "notes_on_the_results": {"notes": ["ε∞ is 2.42 and ε₀ is 6.47, and 1/ε∞ − 1/ε₀, as a mean over directions, is 0.259. The longitudinal polar modes that screen most lie between 12 and 61 meV. One mean stands for them only roughly.", "Electrons, at Γ: the conductivity mass is 0.50, and α uses ⟨√m⟩² = 0.50. Summed over the polar modes, α is 3.72, and with a mean phonon of 36 meV the length √(ħ/2mω) is 14.5 Å. The polaron is bound by 143 meV, and its mass is 1.2.", "Holes, at Γ: the conductivity mass is 5.0, and α uses ⟨√m⟩² = 5.9, over 2 bands. Summed over the polar modes, α is 12.70, and with a mean phonon of 37 meV the length √(ħ/2mω) is 4.2 Å. The polaron is bound by 732 meV, and its mass is 1900. The bands' mixing, which is left out, would make the polaron heavier. By direction and band, the masses run from about 1.8 to 50 or more, so one mass stands for them only roughly. The polaron's binding and mass count as no value, since so strongly coupled a carrier may well trap itself and hop, which a large polaron's model doesn't describe. Many carriers would lie further from the edge than the band was followed, so the conductivity mass and the polaron's mass are rough. At 0.76 Å⁻¹ from this edge the band is still within 0.03 eV of it, so these carriers' values are rough.", "Each band within 0.12 eV of an edge is calculated out to 0.4 Å⁻¹ from it, and interpolated smoothly between the calculated directions. The conductivity mass is from the carriers' mean squared speed in those bands, by Boltzmann's weights. Their kT is set to two fifths of the phonons' energy, so that a parabolic band's current would be carried at that energy.", "For the coupling and the range of masses, a band is taken as a parabola in each direction, which understates α and the polaron's mass where it flattens further out. Where it doesn't reach the phonons' energy, the parabola is fitted where it comes nearest to that, and is rough. In the coupling, a split-off band counts by its Boltzmann factor at 300 K, or is left out if it's over 0.04 eV away and flat in some direction. A polaron's mass is the conductivity mass times the factor that Feynman's whole solution gives for the ellipsoid that best fits its band."]}, "run_times": {"this_property": ["r²SCAN DFPT Γ-point phonons, permittivity and Born charges with their ground state (18 atoms, 75 k-points, further k-points of its own for the field's response): 58 s on 16 vCPUs (AMD EPYC).", "r²SCAN single point with band energies (18 atoms, 48 k-points, bands at 56 k-points): 8 s on 16 vCPUs (AMD EPYC).", "r²SCAN single point with band energies, 3 runs (18 atoms, 48 k-points): from 9 s (bands at 7 k-points) to 17 s (bands at 33 k-points) on 4 vCPUs, summing to 40 s.", "Together these used 20 vCPU-minutes."]}}